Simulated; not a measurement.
{"formula": "Bi2Se3", "space_group": "P-3m1", "property": "band gap", "method": {"name": "HSE06, without phonons or spin–orbit coupling, but for the values that name the coupling", "program": "dft", "known_error": "In our tests on 56 compounds of Tl, Pb or Bi, HSE06 without spin–orbit coupling missed the measured gap by 0.5 eV on average, and was usually too wide."}, "notes": ["The change that spin–orbit coupling makes to the gap is from HSE06 made self-consistent with it.", "The gap with the coupling is the one to compare with measurement.", "In our tests on 16 gaps under 4 eV, HSE06 with the coupling was 0.2 eV narrower than measured on average, and it can be 1 eV narrower in an ionic crystal.", "The remaining notes are on the crystal's structure and ground state.", "The ground state's two gaps alone don't show whether spin–orbit coupling has inverted the bands."], "caution": "Some of these results are doubtful; see the notes after them.", "values": {"band_gap_eV": 0.94, "gap_type": "direct", "valence_top_at": "Γ", "conduction_bottom_at": "Γ", "least_direct_gap_eV": 0.94, "band_gap_with_spin_orbit_eV": 0.23, "least_direct_gap_with_spin_orbit_eV": 0.23}, "measured": ["Measured on Bi2Se3 (tetradymite, R-3m): band gap 0.27 eV (298 K).", "Measured on Bi2Se3 (tetradymite type, R-3m): band gap 0.28 eV.", "Measured on Bi2Se3 (phase not stated): band gap 0.3 eV (approximate value).", "Measured on Bi2Se3 (R-3m): optical gap 0.3 eV (infrared transmission and reflection on cleaved flakes)."], "structure": {"cell": {"a": 4.137, "c": 9.974}, "sites": [["Bi", "2d", "1/3", "2/3", 0.1941], ["Se", "1a", 0, 0, 0], ["Se", "2d", "1/3", "2/3", 0.65]], "relaxed_in": "r²SCAN+rVV10", "starting_structure": "a calculated one from the Alexandria database"}, "ground_state": {"method": "r²SCAN+rVV10", "program": "dft", "energy_above_hull_meV_per_atom": 0, "band_gap_eV": 0.73, "band_gap_with_spin_orbit_eV": 0.11, "magnetic_order": "none"}, "notes_on_the_results": {"notes": ["In so narrow a gap the coupling may have inverted the bands, which this calculation doesn't check.", "The remaining notes are on the crystal's structure and ground state.", "The crystal's relaxation began in space group C2/m with 5 atoms in the primitive cell, and ended within 0.03 Å of the higher symmetry of space group P-3m1."]}, "run_times": {"this_property": ["HSE06 single point with band energies, 2 runs (5 atoms): 14 s (72 k-points, bands at 4 k-points) and 24 s (144 k-points, bands at 6 k-points) on 16 vCPUs (AMD EPYC).", "HSE06+SOC single point (5 atoms, 72 k-points): 1.7 min on 16 vCPUs (AMD EPYC).", "HSE06+SOC single point with band energies, 2 runs (5 atoms, 72 k-points, bands at 5 k-points): 1.7 to 1.9 min each on 16 vCPUs (AMD EPYC).", "Together these used 95 vCPU-minutes."]}}